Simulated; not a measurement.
{"formula": "Ti2Fe3As2", "space_group": "R3m", "property": "band gap under pressure", "method": {"name": "r²SCAN, from cells of slightly less and more volume with the shape and atoms relaxed, at 0 K", "program": "dft", "known_error": "In our tests of r²SCAN on nine mostly stiff crystals without moments, the gap's dE/d ln V was on average 1.0 eV from the measured one and its dE/dP 7 meV per GPa, though a soft crystal's error per GPa can be many times that."}, "notes": ["The remaining notes are on the crystal's structure and ground state.", "r²SCAN puts the magnetic metals Cr, Fe and Co too low in energy beside many of their compounds, so one that has been made can seem unstable, most of all where that element is among its competing phases."], "values": {"gap_slope_with_pressure_meV_per_GPa": 6.9, "gap_slope_with_log_volume_eV": -1.41, "least_direct_gap_slope_with_log_volume_eV": -1.37, "hydrostatic_bulk_modulus_GPa": 206}, "structure": {"cell": {"a": 4, "c": 19.48}, "sites": [["Ti", "3a", 0, 0, 0], ["Ti", "3a", 0, 0, 0.4894], ["Fe", "3a", 0, 0, 0.1237], ["Fe", "3a", 0, 0, 0.617], ["Fe", "3a", 0, 0, 0.8718], ["As", "3a", 0, 0, 0.2503], ["As", "3a", 0, 0, 0.7419]], "relaxed_in": "r²SCAN", "starting_structure": "a calculated one from the Open Quantum Materials Database"}, "ground_state": {"method": "r²SCAN", "program": "dft", "energy_above_hull_meV_per_atom": 227, "band_gap_eV": 0.97, "magnetic_order": "none"}, "notes_on_the_results": {"notes": ["With 2% less and more volume (steps of 0.02 in ln V), and the shape and atoms relaxed, the pressure changes by +4.31 and −3.93 GPa, which is a bulk modulus of 206 GPa. Each 1% of volume changes a by 0.32% and c by 0.36%.", "The r²SCAN gap changes by +29 meV when squeezed and by −28 meV when stretched, so dE/d ln V is −1.41 eV and dE/dP is 6.9 meV per GPa.", "The least direct gap changes by +28 meV when squeezed and by −27 meV when stretched, so its dE/d ln V is −1.37 eV and its dE/dP is 6.7 meV per GPa.", "The remaining notes are on the crystal's structure and ground state.", "At its size, the gap in r²SCAN is typically 20 to 40% too narrow, by our tests, and can be under half the real one."]}, "run_times": {"this_property": ["r²SCAN relaxation in a fixed cell, 5 runs (7 atoms, 500 k-points): from 25 s (2 steps) to 43 s (5 steps) on 4 vCPUs (AMD EPYC), summing to 2.9 min.", "r²SCAN single point with band energies, 3 runs (7 atoms, 256 k-points): from 12 s (bands at 48 k-points) to 13 s (bands at 41 k-points) on 4 vCPUs (AMD EPYC), summing to 38 s.", "Together these used 14 vCPU-minutes."]}}